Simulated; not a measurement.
{"material": "amorphous SiO₂/largely crystalline HfO₂ with an oxide layer of 50% Ba and 50% Tl", "family": "dipole layers between amorphous silica and largely crystalline hafnia", "design": {"dopant": "Tl", "codopant": "Ba", "share": 50}, "added_cations_1e14_per_cm2": {"Ba": 3.63, "Tl": 3.63}, "method": "Learned potentials made this structure. NEP89 quenched the two films, and PET-MAD relaxed them, and then, with every mass set to 25 u, melted the middle of the stack at 5000 K, held it at 3200 K for 4.5 ps, cooled it to 1400 K in 9 ps and then to 100 K, and relaxed it. r²SCAN at 500 eV (PAW, Γ point, dipole correction) then relaxed it for up to 12 steps, towards 0.12 eV/Å. Atoms tagged 0 stayed where the potentials put them, and those tagged 2 moved as one body. The undoped stacks' and crystalline oxides' values were calculated beforehand in the DFT code, with the same PAW files. A threshold shift is the vacuum step of a blank, which is the same stack with a layer of HfO₂, less this stack's.", "check_against_measurements": "This method missed its check: for six elements, differences between mean shifts were 0.32 V off, where 0.25 was allowed and predicting no change gives 0.44. That supports a large change's direction, and not its size. The other quantities are unchecked. No measured shift was compared for Ba. No measured shift was compared for Tl.", "limits": "There is no silicon channel, gate metal or fixed charge, and the layer was put at the interface by hand. The potentials have no explicit long-range electrostatics. PET-MAD's energies favour large dipoles more than r²SCAN's do, so it probably exaggerates differences between layers. The slab's free faces can set its gap. The melt's height is fixed by an assumed volume for each oxide, which the added thickness mostly repeats.", "note": "This is one small glass. Its step scatters from glass to glass by 0.6 to 1.2 V, depending on the layer, so only the mean of many is a prediction. A state's shares are as the DFT code divides it among the atoms, and another division would give other shares.", "zero_of_the_shifts": "The blank only adds HfO₂ to HfO₂, which should shift nothing, yet its vacuum step lies 0.26 ± 0.05 V from that of the stack with no layer, for an unknown cause. So the zero of these shifts is unsure by about that much, and those from the blank were mostly more negative than the measured ones.", "threshold_shift_of_all_cells_V": {"mean": -1.198, "standard_error": 0.087, "cells": 123, "mean_from_the_stack_with_no_layer": -0.944}, "r2SCAN": {"vacuum_step_hafnia_less_silica_eV": -1.229, "slab_gap_eV": 3.659, "highest_filled_state_shares": {"O": 0.58, "Si": 0.01, "Hf": 0.02, "Ba": 0.01, "Tl": 0.37}, "lowest_empty_state_shares": {"O": 0.34, "Si": 0.01, "Hf": 0.06, "Ba": 0.03, "Tl": 0.56}, "threshold_shift_V": -0.397, "largest_force_left_eV_per_angstrom": 0.057, "dopants": {"Ba": {"effective_coordination_number": 5.48, "oxygen_bond_angstrom": 2.729, "share_of_its_oxygens_on_Si": 0.7, "share_of_its_oxygens_on_Hf": 0.43}, "Tl": {"effective_coordination_number": 3.08, "oxygen_bond_angstrom": 2.574, "share_of_its_oxygens_on_Si": 0.31, "share_of_its_oxygens_on_Hf": 0.69}}, "Si_O_Si_bridges": 45, "oxygens_on_one_Si": 8, "O_O_bonds": 0}, "structure_from_the_learned_potentials": {"cell_angstrom": [10.5, 10.5, 30.0], "elements": "O Si O O O O O O O O O O O Si Si Si O O Si Si O O O O Si Si O Si Si O Si O Si O O O O Si O Si Si O O O Si O O O O O Si O O O O O O O Si O Si O Si O O Si Si Si Si O O O O Hf O O O Hf O O O Hf O O Hf O O Hf Hf O O Hf O O O O Hf O O O O Hf Hf O Hf O Hf Hf O Hf O O O Hf O O Hf O O Hf O O O Hf Hf O Hf O O O O Hf Hf O O Hf O O O O O Hf O O Ba O O Tl Ba Tl O O Ba O O Tl Tl Ba", "tags": "10011000111011110011001000001110011011000111110101101001111000011100110012112122211122112221111112212122222121121222112122112111221221122111222111111111111111", "positions_angstrom": [[7.271, 9.097, 12.158], [8.002, 7.991, 6.372], [7.133, 3.147, 7.743], [7.945, 6.48, 9.828], [0.645, 4.323, 10.029], [8.863, 3.274, 5.835], [6.727, 7.056, 5.985], [1.797, 2.548, 8.822], [9.486, 7.928, 12.942], [3.315, 5.529, 15.39], [2.092, 4.008, 13.604], [3.029, 1.208, 6.908], [9.501, 0.02, 12.314], [6.037, 10.142, 12.223], [1.11, 2.994, 14.428], [3.146, 5.302, 13.832], [7.755, 9.486, 5.71], [6.931, 1.698, 5.486], [4.86, 4.315, 11.535], [2.386, 7.677, 11.741], [6.109, 5.636, 8.118], [7.339, 0.576, 7.846], [0.233, 1.759, 10.769], [2.779, 5.827, 8.724], [5.842, 5.8, 6.531], [6.678, 1.872, 8.613], [9.803, 2.257, 8.291], [6.895, 0.259, 6.288], [4.679, 8.956, 9.807], [9.898, 6.331, 15.969], [10.328, 4.824, 16.351], [10.271, 7.116, 8.503], [10.006, 3.238, 6.972], [1.718, 8.996, 12.307], [4.505, 4.804, 13.086], [5.298, 10.439, 6.29], [5.512, 5.544, 10.64], [6.836, 2.482, 11.637], [10.113, 4.796, 7.418], [2.876, 5.554, 7.124], [8.895, 7.682, 9.161], [7.23, 2.063, 10.092], [6.679, 4.028, 12.191], [5.312, 10.151, 10.722], [8.905, 9.03, 11.963], [8.624, 2.595, 12.15], [8.03, 8.326, 7.956], [3.225, 4.448, 10.926], [1.516, 6.285, 6.539], [4.825, 9.883, 13.229], [9.851, 1.579, 12.157], [4.183, 9.732, 8.455], [6.63, 1.123, 12.542], [0.881, 2.665, 6.323], [4.234, 6.1, 6.4], [9.2, 8.71, 10.367], [2.721, 6.73, 13.094], [1.527, 6.568, 10.888], [2.079, 5.242, 10.115], [3.01, 3.944, 6.93], [10.464, 6.344, 7.079], [6.355, 4.455, 5.716], [4.367, 0.51, 7.493], [10.392, 3.954, 14.955], [0.478, 1.943, 13.322], [6.316, 6.352, 9.535], [2.219, 2.569, 7.242], [7.271, 3.165, 6.13], [0.366, 2.767, 9.516], [5.774, 7.866, 9.419], [9.401, 7.14, 6.073], [5.075, 1.674, 8.396], [5.674, 6.952, 18.79], [9.097, 10.121, 24.086], [2.864, 0.038, 18.683], [5.9, 9.775, 19.594], [5.597, 8.657, 22.693], [9.228, 6.074, 20.449], [2.097, 0.88, 22.506], [2.098, 3.406, 22.694], [7.348, 0.914, 24.462], [7.119, 8.312, 19.026], [5.968, 1.972, 18.392], [0.258, 7.481, 20.858], [7.346, 7.539, 22.982], [3.845, 6.165, 24.454], [7.385, 7.13, 20.8], [7.827, 6.202, 16.549], [2.097, 10.122, 24.087], [3.848, 8.973, 24.514], [9.095, 0.875, 22.503], [5.626, 1.103, 20.152], [7.407, 1.77, 20.821], [8.745, 4.279, 19.844], [2.75, 9.981, 15.726], [8.683, 9.716, 19.324], [7.293, 3.486, 18.611], [3.847, 0.915, 24.458], [2.097, 8.656, 22.695], [5.04, 2.693, 11.277], [5.598, 6.132, 22.501], [2.128, 6.412, 20.293], [3.847, 2.29, 22.987], [9.097, 3.4, 22.698], [5.597, 4.874, 24.083], [7.344, 3.725, 24.513], [3.846, 7.541, 22.984], [0.043, 3.528, 18.921], [7.346, 8.973, 24.509], [1.843, 0.543, 17.035], [3.508, 5.145, 19.639], [0.348, 3.722, 24.513], [6.115, 4.186, 20.011], [5.598, 10.124, 24.086], [9.099, 8.652, 22.695], [0.344, 6.163, 24.463], [9.217, 0.868, 20.347], [3.813, 7.35, 20.944], [9.1, 6.124, 22.502], [2.06, 1.074, 20.204], [2.091, 6.129, 22.504], [3.848, 3.724, 24.512], [9.09, 1.995, 18.668], [0.09, 8.657, 18.972], [0.346, 7.535, 22.988], [0.598, 5.024, 20.144], [5.274, 5.912, 20.371], [1.729, 7.545, 18.688], [0.348, 8.972, 24.514], [7.346, 6.166, 24.454], [6.566, 4.798, 17.31], [2.097, 4.873, 24.086], [7.346, 2.288, 22.988], [9.103, 7.168, 18.748], [1.044, 4.541, 17.362], [0.347, 2.287, 22.987], [5.597, 3.407, 22.692], [7.324, 8.114, 17.006], [1.778, 2.167, 15.637], [0.306, 2.216, 20.783], [5.6, 0.881, 22.505], [9.097, 4.872, 24.086], [0.345, 0.912, 24.458], [0.293, 9.802, 17.255], [8.836, 5.446, 12.655], [9.074, 4.28, 17.273], [3.552, 8.203, 10.694], [8.351, 0.257, 16.692], [2.954, 0.804, 11.918], [3.804, 7.82, 17.228], [7.383, 5.74, 14.767], [1.591, 2.208, 18.547], [0.914, 8.29, 14.684], [0.525, 10.193, 20.23], [3.84, 1.867, 20.787], [5.126, 10.404, 15.499], [6.163, 3.696, 14.717], [3.69, 3.958, 17.399]]}, "structure_after_r2SCAN": {"cell_angstrom": [10.5, 10.5, 30.0], "elements": "O Si O O O O O O O O O O O Si Si Si O O Si Si O O O O Si Si O Si Si O Si O Si O O O O Si O Si Si O O O Si O O O O O Si O O O O O O O Si O Si O Si O O Si Si Si Si O O O O Hf O O O Hf O O O Hf O O Hf O O Hf Hf O O Hf O O O O Hf O O O O Hf Hf O Hf O Hf Hf O Hf O O O Hf O O Hf O O Hf O O O Hf Hf O Hf O O O O Hf Hf O O Hf O O O O O Hf O O Ba O O Tl Ba Tl O O Ba O O Tl Tl Ba", "tags": "10011000111011110011001000001110011011000111110101101001111000011100110012112122211122112221111112212122222121121222112122112111221221122111222111111111111111", "positions_angstrom": [[7.249, 9.166, 12.108], [8.002, 7.991, 6.372], [7.133, 3.147, 7.743], [7.932, 6.498, 9.839], [0.629, 4.349, 9.997], [8.863, 3.274, 5.835], [6.727, 7.056, 5.985], [1.797, 2.548, 8.822], [9.456, 7.982, 12.834], [3.225, 5.585, 15.303], [1.883, 4.273, 13.437], [3.029, 1.208, 6.908], [9.473, 0.09, 12.309], [5.982, 10.16, 12.244], [0.919, 3.298, 14.308], [3.048, 5.437, 13.736], [7.755, 9.486, 5.71], [6.931, 1.698, 5.486], [4.823, 4.348, 11.511], [2.34, 7.754, 11.666], [6.109, 5.636, 8.118], [7.339, 0.576, 7.846], [0.183, 1.828, 10.78], [2.779, 5.827, 8.724], [5.842, 5.8, 6.531], [6.678, 1.872, 8.613], [9.803, 2.257, 8.291], [6.895, 0.259, 6.288], [4.667, 8.976, 9.81], [9.623, 6.697, 15.692], [10.034, 5.205, 16.124], [10.271, 7.116, 8.503], [10.006, 3.238, 6.972], [1.671, 9.107, 12.152], [4.402, 4.862, 13.043], [5.298, 10.439, 6.29], [5.463, 5.594, 10.617], [6.741, 2.499, 11.637], [10.113, 4.796, 7.418], [2.876, 5.554, 7.124], [8.895, 7.682, 9.161], [7.18, 2.056, 10.106], [6.566, 4.058, 12.156], [5.241, 10.173, 10.755], [8.871, 9.108, 11.892], [8.508, 2.638, 12.135], [8.03, 8.326, 7.956], [3.192, 4.465, 10.899], [1.516, 6.285, 6.539], [4.806, 9.847, 13.272], [9.764, 1.666, 12.137], [4.183, 9.732, 8.455], [6.528, 1.158, 12.569], [0.881, 2.665, 6.323], [4.234, 6.1, 6.4], [9.18, 8.781, 10.308], [2.692, 6.895, 13.058], [1.491, 6.603, 10.86], [2.054, 5.27, 10.104], [3.01, 3.944, 6.93], [10.464, 6.344, 7.079], [6.355, 4.455, 5.716], [4.367, 0.51, 7.493], [10.173, 4.262, 14.771], [0.333, 2.116, 13.322], [6.296, 6.384, 9.525], [2.219, 2.569, 7.242], [7.271, 3.165, 6.13], [0.363, 2.79, 9.503], [5.795, 7.912, 9.423], [9.401, 7.14, 6.073], [5.075, 1.674, 8.396], [5.106, 7.51, 18.452], [8.544, 10.622, 23.766], [2.567, 0.551, 18.496], [5.493, 10.245, 19.317], [5.044, 9.158, 22.373], [8.71, 6.546, 20.135], [1.544, 1.381, 22.186], [1.545, 3.906, 22.374], [6.795, 1.415, 24.142], [6.641, 8.778, 18.644], [5.402, 2.47, 18.149], [-0.285, 7.974, 20.53], [6.794, 8.04, 22.662], [3.293, 6.666, 24.134], [6.856, 7.626, 20.446], [7.531, 6.617, 16.268], [1.545, 10.623, 23.767], [3.296, 9.474, 24.194], [8.542, 1.375, 22.183], [5.062, 1.535, 19.866], [6.858, 2.251, 20.482], [8.264, 4.734, 19.58], [2.466, 10.424, 15.427], [8.212, 10.19, 18.903], [6.801, 3.93, 18.415], [3.295, 1.416, 24.138], [1.545, 9.156, 22.375], [4.965, 2.709, 11.257], [5.045, 6.632, 22.181], [1.61, 6.9, 19.959], [3.294, 2.791, 22.667], [8.544, 3.901, 22.378], [5.045, 5.375, 23.763], [6.791, 4.225, 24.193], [3.293, 8.042, 22.664], [-0.431, 3.969, 18.674], [6.793, 9.474, 24.189], [1.563, 0.898, 16.805], [3.012, 5.66, 19.338], [-0.204, 4.222, 24.193], [5.601, 4.734, 19.732], [5.045, 10.624, 23.766], [8.546, 9.153, 22.375], [-0.208, 6.664, 24.143], [8.678, 1.308, 20.029], [3.265, 7.869, 20.631], [8.548, 6.625, 22.182], [1.545, 1.507, 19.946], [1.539, 6.63, 22.184], [3.295, 4.225, 24.192], [8.56, 2.455, 18.385], [-0.406, 9.106, 18.65], [-0.206, 8.036, 22.668], [0.08, 5.504, 19.873], [4.759, 6.466, 20.054], [1.229, 8.011, 18.351], [-0.205, 9.472, 24.194], [6.794, 6.666, 24.134], [6.242, 5.307, 17.112], [1.544, 5.374, 23.766], [6.793, 2.788, 22.668], [8.608, 7.595, 18.397], [0.711, 4.964, 17.183], [-0.205, 2.788, 22.667], [5.044, 3.908, 22.372], [6.868, 8.497, 16.633], [1.62, 2.587, 15.56], [-0.245, 2.669, 20.49], [5.047, 1.382, 22.185], [8.545, 5.373, 23.766], [-0.208, 1.413, 24.138], [-0.044, 10.226, 16.944], [8.69, 5.545, 12.554], [8.746, 4.684, 16.998], [3.544, 8.175, 10.639], [8.135, 0.856, 16.325], [2.925, 0.892, 12.036], [3.461, 7.847, 16.714], [7.124, 5.997, 14.524], [1.033, 2.559, 18.28], [0.739, 8.583, 14.543], [0.006, 10.646, 19.91], [3.295, 2.402, 20.495], [4.945, 10.578, 15.504], [6.023, 3.901, 14.735], [3.292, 4.107, 17.364]]}, "run_times": ["melt and quench of 2 cells with the learned potential PET-MAD, 64 runs (158 atoms): 1,939 to 5,186 s each on 4 vCPUs (AMD EPYC, Intel Xeon).", "r²SCAN relaxation, 123 runs (158 atoms): 122 to 1,612 s each on 16 vCPUs (AMD EPYC, Intel Xeon).", "HSE06 single point, 4 runs (158 atoms): 371 to 1,193 s each on 16 vCPUs (AMD EPYC, Intel Xeon)."]}